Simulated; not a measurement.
{"formula": "Ti2Co2PdAl5", "space_group": "P4/mbm", "property": "electric field gradients and quadrupole couplings", "method": {"name": "r²SCAN", "program": "our DFT code", "known_error": "In our tests on 74 crystals, 83 quadrupole couplings of various elements lay typically 10% from the measured ones, and within 25% four times in five, though small ones can be far off."}, "notes": ["The gradients are for atoms at rest. Vzz is the tensor's principal value of largest size. A coupling is the size of eQVzz/h, for the isotope's tabulated quadrupole moment Q (Stone, IAEA, INDC(NDS)-0833, 2021). A site's number counts its element's sites in the structure's order.", "The gradient at Pd is what is left of large parts that cancel. In our repeats of gradients over 0.3 × 10²¹ V/m² that passed our other checks, our DFT code's and VASP's sizes differed by over a quarter at 3 of 36 sites of Pd and 12 of 55 of Pt.", "The remaining notes are on the crystal's structure and ground state.", "r²SCAN puts the magnetic metals Cr, Fe and Co too low in energy beside many of their compounds, so one that has been made can seem unstable, most of all where that element is among its competing phases."], "caution": "Some of these results are doubtful; see the notes after them.", "structure": {"cell": {"a": 8.56, "c": 3.88}, "sites": [["Ti", "4g", 0.1727, 0.6727, 0], ["Co", "4g", 0.3835, 0.8835, 0], ["Pd", "2a", 0, 0, 0], ["Al", "2c", 0, 0.5, 0.5], ["Al", "8j", 0.0731, 0.2072, 0.5]], "relaxed_in": "r²SCAN", "starting_structure": "a calculated one from the Alexandria database"}, "values": {"sites": {"Ti": {"Vzz_1e21_V_per_m2": -6.73, "asymmetry": 0.2, "isotope": "49Ti", "quadrupole_coupling_size_MHz": 40.2, "highest_NQR_line_MHz": 8.57}, "Co": {"Vzz_1e21_V_per_m2": 4.3, "asymmetry": 0.65, "isotope": "59Co", "quadrupole_coupling_size_MHz": 43.7, "highest_NQR_line_MHz": 8.95}, "Pd": {"Vzz_1e21_V_per_m2": 2.15, "asymmetry": 0.0, "isotope": "105Pd", "quadrupole_coupling_size_MHz": 34.4, "highest_NQR_line_MHz": 10.3}, "Al1": {"Vzz_1e21_V_per_m2": -3.88, "asymmetry": 0.79, "Vzz_axis": "along c", "isotope": "27Al", "quadrupole_coupling_size_MHz": 13.7, "highest_NQR_line_MHz": 3.76}, "Al2": {"Vzz_1e21_V_per_m2": -1.52, "asymmetry": 0.1, "Vzz_axis": "along c", "isotope": "27Al", "quadrupole_coupling_size_MHz": 5.38, "highest_NQR_line_MHz": 1.61}}}, "ground_state": {"method": "r²SCAN", "program": "our DFT code", "energy_above_hull_meV_per_atom": 106, "magnetic_order": "none"}, "notes_on_the_results": {"notes": ["By Löwdin's projections, Al1's p orbital along the axis of Vzz holds 1.01 electrons, and the two across it 0.74 each on average; Al2's p orbital along the axis of Vzz holds 0.94 electrons, and the two across it 0.76 each on average. These counts move charge from anions to cations, so they compare only between sites with like neighbours, and to about 0.03 electron. In our tests such counts followed large changes of a gradient, but not always those of about 10%.", "At Ti, Co and Pd, a coarser mesh of k-points may change the gradient by up to a quarter, or by 0.04 × 10²¹ V/m² where it is small."]}, "run_times": {"this_property": ["Our DFT code, r²SCAN single point with electric field gradients, 2 runs (20 atoms): 10 s (288 k-points) and 26 s (648 k-points) on 16 vCPUs (Intel Xeon).", "Our DFT code, r²SCAN single point (20 atoms, 288 k-points): 17 s on 16 vCPUs (Intel Xeon).", "Together these used 14 vCPU-minutes."]}}